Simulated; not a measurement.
{"film": "amorphous In–Ga–Zn oxide (In:Ga:Zn = 5:1:6)", "defect": "none", "method": "Plane-wave PAW DFT in VASP 6.6.1, with the potentials In_d, Ga_d_GW, Zn, O and H, at 450 eV, in a periodic amorphous cell of about 72 metal atoms, made self-consistent at the one k-point (¼, ¼, ¼). Each run begins with a rough one in PBEsol, which in a charged cell gives a BRMIX warning, as it starts from neutral atoms. Every run is a single point at a structure that r²SCAN relaxed in our DFT code, in a cell that a learned potential had quenched. r²SCAN and LAK are meta-GGAs, and HSE06 is a screened hybrid. A shift is a core electron's binding energy, as XPS sees it, less its element's mean in the perfect cell. An initial-state shift has no hole, and is that of the depth of r²SCAN's 1s level, for the metals too. A shift with the hole comes from the cost in total energy of taking an electron from one atom's O 1s, In 3d, Ga 2p or Zn 2p shell and out of the cell, while the valence electrons relax, without spin, and the atoms and the other core electrons are held. That cost less the 1s level's depth is set against its mean over eight O, or two atoms of that metal, drawn at random from the perfect cell, and the difference is added to the initial-state shift. So a cell's drawn atoms of one element have the same mean shift in every method, and the methods' agreement on the metals is partly by construction. The crystals were relaxed in r²SCAN in VASP, and then run likewise. In, Ga and Zn count as bonded to O within 2.65, 2.35 and 2.5 Å, and to H within 2.45, 2.2 and 2.25, and H to O within 1.3.", "film's_making": "The film is modelled by 7 cubic, periodic and stoichiometric cells of 162 atoms, with no surface and no hydrogen of their own. A learned potential cooled each from a melt, at 10 K/ps from 1,900 to 700 K, at no pressure. 1 more of this film's cells was dropped for beginning to crystallise. r²SCAN relaxed the cells to zero pressure, though a cube keeps a shear stress of about 1 GPa, and aged them: it put a vacancy (neutral, and +2) or a proton at each O, or a hydride beside each metal atom, relaxed, undid that and relaxed again, and kept any form that was over 0.04 eV lower with no O–O or metal–metal bond. A wider search can still find lower ones. A sputtered or ALD film isn't made so, and its structure may differ.", "known_errors": "An initial-state shift can have the wrong sign beside a defect: in our first 450 or so defects, r²SCAN's hole added 0.4 to 1.0 eV at a hydroxyl, and took 0.3 to 1.0 eV from a metal with trapped electrons, 0.2 ± 0.1 from a hydride's metal and 0.1 ± 0.2 from an O beside a vacancy. Beside a charged defect that was alone, with no free carriers, the shifts would be roughly 0.2 eV higher for each positive charge and lower for each negative one, which can be 100% of them, and that isn't added. The few drawn atoms leave the zero of the shifts with a hole unsure by about 0.04 eV, or 8% of a shift of 0.5 eV. In five defects' cells, a cutoff of 600 eV or four k-points moved r²SCAN's shifts by at most 0.01 eV, or 2% of their mean size. Between gases, such shifts were within about 5% of those of PySCF with all electrons, though each metal had only two or three gases. No larger cell was tried, and no second code has repeated a film.", "lab_check": "Against hydroxyls' measured O 1s shifts in eight crystalline hydroxides and oxyhydroxides, r²SCAN's were 14% (0.16 eV) off on average, mostly too small, which passes our bar of 25%. LAK's and HSE06's were 12% off. In amorphous InGaZnO₄, ZnGa₂O₄ and ZnAl₂O₄, seven separations of O 1s from a metal's line, less the same in that metal's own oxide, were 92% (0.23 eV) off in r²SCAN, which misses that bar, though the sources themselves scatter by 0.1 to 0.3 eV. The shifts of metal–metal bonds in GaSe and InSe had the right sign and were 33% too small, but are too few for a test. No shift at a vacancy or a hydride was checked.", "series": "XPS shifts: perfect cells of amorphous In–Ga–Zn oxide (In:Ga:Zn = 5:1:6)", "cell": {"name": "cell 5", "atoms": "In30 Ga6 Zn36 O90", "side_Å": 12.78, "film's_density_g/cm³": 6.14}, "atoms": [{"line": "In 3d of atom 13", "neighbours": "O at 2.06, 2.11, 2.14, 2.15 and 2.19 Å; nearest metal Zn at 3.12 Å", "initial-state_shift_in_r²SCAN_eV": -0.16, "shift_with_the_hole_eV": {"r²SCAN": -0.14, "LAK": -0.16, "HSE06": -0.13}}, {"line": "In 3d of atom 23", "neighbours": "O at 2.12, 2.12, 2.20, 2.23, 2.27 and 2.30 Å; nearest metal Zn at 2.83 Å", "initial-state_shift_in_r²SCAN_eV": -0.13, "shift_with_the_hole_eV": {"r²SCAN": -0.15, "LAK": -0.13, "HSE06": -0.15}}, {"line": "Ga 2p of atom 30", "neighbours": "O at 1.83, 1.85, 1.86 and 1.90 Å; nearest metal Zn at 2.72 Å", "initial-state_shift_in_r²SCAN_eV": 0.39, "shift_with_the_hole_eV": {"r²SCAN": 0.41, "LAK": 0.4, "HSE06": 0.44}}, {"line": "Ga 2p of atom 31", "neighbours": "O at 1.84, 1.88, 1.88, 2.00 and 2.08 Å; nearest metal Zn at 2.98 Å", "initial-state_shift_in_r²SCAN_eV": -0.33, "shift_with_the_hole_eV": {"r²SCAN": -0.35, "LAK": -0.35, "HSE06": -0.39}}, {"line": "Zn 2p of atom 46", "neighbours": "O at 1.92, 1.94, 2.00 and 2.03 Å; nearest metal Zn at 3.05 Å", "initial-state_shift_in_r²SCAN_eV": -0.37, "shift_with_the_hole_eV": {"r²SCAN": -0.39, "LAK": -0.43, "HSE06": -0.37}}, {"line": "Zn 2p of atom 58", "neighbours": "O at 2.00, 2.01, 2.05, 2.16 and 2.17 Å; nearest metal Zn at 2.85 Å", "initial-state_shift_in_r²SCAN_eV": -0.27, "shift_with_the_hole_eV": {"r²SCAN": -0.25, "LAK": -0.21, "HSE06": -0.26}}, {"line": "O 1s of atom 89", "neighbours_(and_how_many_O_each_metal_has)": "Zn at 2.03 Å (5 O), In at 2.06 Å (5 O), In at 2.14 Å (5 O), In at 2.34 Å (6 O)", "initial-state_shift_in_r²SCAN_eV": 0.05, "shift_with_the_hole_eV": {"r²SCAN": 0.07, "LAK": 0.09, "HSE06": 0.06}}, {"line": "O 1s of atom 91", "neighbours_(and_how_many_O_each_metal_has)": "Zn at 1.96 Å (4 O), Zn at 2.00 Å (4 O), In at 2.14 Å (5 O), In at 2.35 Å (6 O)", "initial-state_shift_in_r²SCAN_eV": 0.04, "shift_with_the_hole_eV": {"r²SCAN": 0.06, "LAK": 0.06, "HSE06": 0.04}}, {"line": "O 1s of atom 96", "neighbours_(and_how_many_O_each_metal_has)": "In at 2.09 Å (5 O), Zn at 2.15 Å (4 O), Zn at 2.16 Å (5 O), In at 2.26 Å (6 O)", "initial-state_shift_in_r²SCAN_eV": 0.27, "shift_with_the_hole_eV": {"r²SCAN": 0.02, "LAK": 0.03, "HSE06": 0.06}}, {"line": "O 1s of atom 99", "neighbours_(and_how_many_O_each_metal_has)": "Zn at 2.00 Å (5 O), In at 2.11 Å (6 O), In at 2.15 Å (5 O), In at 2.28 Å (6 O)", "initial-state_shift_in_r²SCAN_eV": -0.38, "shift_with_the_hole_eV": {"r²SCAN": -0.4, "LAK": -0.42, "HSE06": -0.41}}, {"line": "O 1s of atom 106", "neighbours_(and_how_many_O_each_metal_has)": "Zn at 1.91 Å (4 O), Zn at 1.97 Å (5 O), Zn at 2.05 Å (5 O), In at 2.06 Å (5 O)", "initial-state_shift_in_r²SCAN_eV": 0.05, "shift_with_the_hole_eV": {"r²SCAN": 0.18, "LAK": 0.15, "HSE06": 0.16}}, {"line": "O 1s of atom 118", "neighbours_(and_how_many_O_each_metal_has)": "Zn at 1.98 Å (4 O), In at 2.03 Å (6 O), In at 2.06 Å (5 O)", "initial-state_shift_in_r²SCAN_eV": -0.6, "shift_with_the_hole_eV": {"r²SCAN": -0.53, "LAK": -0.53, "HSE06": -0.56}}, {"line": "O 1s of atom 129", "neighbours_(and_how_many_O_each_metal_has)": "Zn at 2.03 Å (5 O), In at 2.15 Å (5 O), In at 2.16 Å (6 O), In at 2.21 Å (5 O)", "initial-state_shift_in_r²SCAN_eV": 0.19, "shift_with_the_hole_eV": {"r²SCAN": 0.1, "LAK": 0.12, "HSE06": 0.13}}, {"line": "O 1s of atom 134", "neighbours_(and_how_many_O_each_metal_has)": "Ga at 1.90 Å (4 O), Zn at 2.01 Å (4 O), In at 2.08 Å (5 O), Zn at 2.18 Å (5 O)", "initial-state_shift_in_r²SCAN_eV": 0.49, "shift_with_the_hole_eV": {"r²SCAN": 0.62, "LAK": 0.63, "HSE06": 0.64}}], "initial-state_shifts_of_all_its_atoms_in_r²SCAN_eV": {"In": {"atoms": 30, "standard_deviation": 0.26, "least": -0.58, "most": 0.44, "mean_by_neighbours,_where_three_or_more_have_them": {"the 19 with 5 O": 0.04, "the 10 with 6 O": -0.06}}, "Ga": {"atoms": 6, "standard_deviation": 0.29, "least": -0.33, "most": 0.39, "mean_by_neighbours,_where_three_or_more_have_them": {"the 5 with 4 O": 0.07}}, "Zn": {"atoms": 36, "standard_deviation": 0.32, "least": -0.51, "most": 0.9, "mean_by_neighbours,_where_three_or_more_have_them": {"the 3 with 3 O": 0.57, "the 22 with 4 O": -0.01, "the 11 with 5 O": -0.13}}, "O": {"atoms": 90, "standard_deviation": 0.34, "least": -0.65, "most": 0.97, "mean_by_neighbours,_where_three_or_more_have_them": {"the 4 with In2GaZn": 0.11, "the 9 with In2Zn": -0.25, "the 20 with In2Zn2": -0.04, "the 5 with In3": -0.48, "the 14 with In3Zn": 0.08, "the 4 with InGaZn": 0.21, "the 11 with InGaZn2": 0.3, "the 3 with InZn2": -0.39, "the 12 with InZn3": -0.01, "the 3 with Zn4": 0.2}}}, "mean_binding_energy_of_O_1s_less_a_metal_line's,_less_the_same_in_its_crystalline_oxide_eV": {"In 3d, against In₂O₃": {"r²SCAN": 0.0, "LAK": -0.01, "HSE06": 0.0}, "Ga 2p, against β-Ga₂O₃": {"r²SCAN": -0.54, "LAK": -0.55, "HSE06": -0.55}, "Zn 2p, against ZnO": {"r²SCAN": -0.6, "LAK": -0.58, "HSE06": -0.55}}, "mean_seconds_for_one_hole_on_16_vCPUs,_with_the_last_two_starting_from_r²SCAN's_orbitals": {"the start in PBEsol": 216, "r²SCAN": 360, "LAK": 450, "HSE06": 2381}, "run_times": ["r²SCAN ground state, with core levels and field gradients, in VASP (162 atoms): 504 s on 16 vCPUs (Intel Xeon).", "single points with a core hole in r²SCAN, then LAK, then HSE06, in VASP, 14 runs (162 atoms): 2,694 to 4,355 s each on 16 vCPUs (AMD EPYC, Intel Xeon).", "LAK ground state, with core levels and field gradients, in VASP (162 atoms): 728 s on 16 vCPUs (AMD EPYC).", "HSE06 ground state, with core levels and field gradients, in VASP (162 atoms): 3,154 s on 16 vCPUs (AMD EPYC)."]}